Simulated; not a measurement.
{"formula": "CaYAgSe3", "space_group": "P2_1/m", "property": "Seebeck coefficient against doping and temperature", "of": {"carriers": "electrons"}, "method": {"name": "Boltzmann equation at a constant relaxation time, on r²SCAN's bands with spin–orbit coupling and without rVV10", "program": "The DFT code and BoltzTraP2 26.3.1", "known_error": "In our only tests with gaps over 1 eV in r²SCAN, on three oxides and TiCoSb, whose gaps reach 2.2 eV, it fell short of all 14 measured coefficients, typically by a third. Our checks add no k-points between the lines that a note describes, so a value can occasionally be off by several times what they show, above all where many bands cross near an edge, as in a supercell."}, "notes": ["Each mass is that of one parabolic band with as many electrons and the same conductivity or Seebeck coefficient. Those are of the electrons alone, and count the undoped crystal's own among them.", "The values without an axis are for grains of all orientations side by side. In so low a symmetry the axes are the conductivity's principal ones, which are found anew at each doping and temperature.", "While one sign of carrier conducts, the coefficient depends on how the relaxation time changes with energy, and not on its length. The second set of values has scattering in proportion to the density of states, which in doped crystals missed measurements by more, nearly always falling short, and sometimes had the wrong sign.", "The highest power factor is sought among the dopings of 10¹⁷ to 10²¹ per cm³ that give the coefficient the carriers' own sign, and leave the Fermi level within 0.5 eV of the gap.", "Doping only moves the Fermi level in the static crystal's bands, which is crude at 10²¹ per cm³. Phonon drag and polarons are left out, and whether the crystal can be so doped or so heated isn't calculated.", "The remaining notes are on the crystal's structure and ground state.", "r²SCAN+rVV10 puts Cu's and Ag's filled d levels too high, so such a compound's gap is typically 0.6 to 1.1 eV too narrow, and can close."], "caution": "Some of these results are doubtful; see the notes after them.", "values": {"net_doping_per_cm3": [1e+18, 1e+19, 1e+20, 1e+21], "seebeck_coefficient_microvolt_per_K": {"300 K": [-415, -224, -78, null], "600 K": [-509, -313, -136, null], "900 K": [-551, -364, -178, null]}, "seebeck_coefficient_with_scattering_by_density_of_states_microvolt_per_K": {"300 K": [-366, -177, -45, null], "600 K": [-456, -261, -98, null], "900 K": [-507, -314, -136, null]}, "seebeck_coefficient_by_axis_microvolt_per_K": {"best conducting": {"300 K": [-415, -224, -79, null], "600 K": [-509, -313, -136, null], "900 K": [-558, -364, -177, null]}, "second": {"300 K": [-418, -227, -82, null], "600 K": [-514, -318, -142, null], "900 K": [-549, -371, -184, null]}, "third": {"300 K": [-405, -212, -47, null], "600 K": [-474, -277, -88, null], "900 K": [-510, -318, -129, null]}}, "conductivity_over_relaxation_time_1e18_per_ohm_m_s": {"300 K": [0.064, 0.64, 5.9, null], "600 K": [0.06, 0.6, 5.7, null], "900 K": [0.058, 0.57, 5.4, null]}, "conductivity_over_relaxation_time_by_axis_1e18_per_ohm_m_s": {"best conducting": {"300 K": [0.093, 0.92, 8.5, null], "600 K": [0.087, 0.87, 8.2, null], "900 K": [0.084, 0.82, 7.9, null]}, "second": {"300 K": [0.083, 0.83, 8.0, null], "600 K": [0.081, 0.81, 7.8, null], "900 K": [0.08, 0.78, 7.7, null]}, "third": {"300 K": [0.016, 0.16, 1.2, null], "600 K": [0.013, 0.12, 0.93, null], "900 K": [0.01, 0.097, 0.77, null]}}, "undoped_seebeck_coefficient_microvolt_per_K": {"600 K": -304, "900 K": -244}, "undoped_seebeck_coefficient_with_scattering_by_density_of_states_microvolt_per_K": {"600 K": -755, "900 K": -528}, "undoped_seebeck_coefficient_by_axis_microvolt_per_K": {"best conducting": {"600 K": 44, "900 K": -6}, "second": {"600 K": -810, "900 K": -607}, "third": {"600 K": -725, "900 K": -435}}, "undoped_conductivity_over_relaxation_time_1e18_per_ohm_m_s": {"600 K": 0.00017, "900 K": 0.0096}, "undoped_conductivity_over_relaxation_time_by_axis_1e18_per_ohm_m_s": {"best conducting": {"600 K": 0.0003, "900 K": 0.017}, "second": {"600 K": 0.00019, "900 K": 0.01}, "third": {"600 K": 2.8e-05, "900 K": 0.0014}}, "undoped_carriers_of_each_sign_per_cm3": {"600 K": 1900000000000000.0, "900 K": 1.1e+17}, "fermi_level_above_the_conduction_band_bottom_eV": {"300 K": [-0.06, 0.01, 0.13, null], "600 K": [-0.18, -0.05, 0.11, null], "900 K": [-0.31, -0.13, 0.08, null]}, "conductivity_mass_in_electron_masses": {"300 K": [0.44, 0.44, 0.48, null], "600 K": [0.47, 0.47, 0.5, null], "900 K": [0.49, 0.5, 0.52, null]}, "seebeck_mass_in_electron_masses": {"300 K": [0.54, 0.55, 0.58, null], "600 K": [0.56, 0.56, 0.57, null], "900 K": [0.57, 0.57, 0.57, null]}, "highest_power_factor_over_relaxation_time_1e10_W_per_m_K2_s": {"300 K": 3.9, "600 K": 11, "900 K": 18}, "doping_at_that_power_factor_per_cm3": {"300 K": 4e+19, "600 K": 9e+19, "900 K": 1e+20}, "seebeck_coefficient_at_that_power_factor_microvolt_per_K": {"300 K": -124, "600 K": -144, "900 K": -150}, "gap_of_these_bands_eV": 1.07}, "structure": {"cell": {"a": 8.115, "b": 4.059, "c": 9.175, "beta": 103.33}, "sites": [["Ag", "2e", 0.0929, 0.25, 0.0829], ["Ca", "2e", 0.1997, 0.25, 0.7479], ["Y", "2e", 0.6772, 0.25, 0.6696], ["Se", "2e", 0.0844, 0.25, 0.3666], ["Se", "2e", 0.5744, 0.25, 0.3464], ["Se", "2e", 0.7276, 0.25, 0.9904]], "relaxed_in": "r²SCAN+rVV10", "starting_structure": "a calculated one from the Alexandria database"}, "ground_state": {"method": "r²SCAN+rVV10", "program": "dft", "energy_above_hull_meV_per_atom": 36, "magnetic_order": "none"}, "notes_on_the_results": {"notes": ["The undoped crystal's own electrons and holes change the coefficient by 10 μV/K or more up to 10¹⁸ per cm³ at 900 K, and the second set's often at heavier doping and lower temperature too. Those values hang on the gap, and on giving electrons and holes the same relaxation time. r²SCAN usually makes a gap too narrow. HSE06 gives these bands a gap of 1.52 eV.", "The bands have a gap of 1.07 eV, against a gap of 1.10 eV without spin–orbit coupling.", "Within 0.3 eV of their bottom, the conduction bands have minima at the zone-boundary point k = (0, 0, 0.5) (one valley). Here k is in the reciprocal axes of the conventional cell. Valleys with a barrier of under 15 meV between them count as one. Where two bands cross, the interpolation can make the crossing look like a valley.", "The sums count the calculated bands' states within 1.2 eV of the band edges, with BoltzTraP2's limit on the Fermi function's argument (fd._FD_XMAX) set to 60. For the second set, our script finds the mean squared velocity at each energy in bins of 0.005 meV, on up to eight randomly shifted k-meshes.", "BoltzTraP2 interpolated the bands from 450 k-points that symmetry leaves distinct, and misses further points near the edges by about 1 meV. The crystal's lattice planes lie up to 8.9 Å apart, so each k-point near a band edge was put on a line of 12 across the zone, at right angles to those planes. As a check, the sums were repeated with lines of half as many, and with a Fourier series that is smoother from one line to the next, each time with other random shifts. That changes the given tables of Seebeck coefficients and conductivities by 1% or less, with a coefficient's size taken as at least 86 μV/K and at most 500.", "The undoped values hang on the gap, and the coefficient above all on the assumption that electrons and holes have the same relaxation time. At 600 K they hold only for a perfect crystal, since a real one's defects can outnumber so few carriers. At 300 K so few carriers cross the gap that they aren't given.", "A null Seebeck coefficient at one doping is where the Fermi level would lie over 0.5 eV beyond the gap, which wasn't calculated."]}, "run_times": {"this_property": ["r²SCAN single point, 2 runs (12 atoms): 13 s (36 k-points) and 27 s (144 k-points) on 4 vCPUs (AMD EPYC).", "r²SCAN single point with band energies (12 atoms, 36 k-points, bands at 93 k-points): 13 s on 16 vCPUs (AMD EPYC).", "r²SCAN single point with band energies (12 atoms, 36 k-points, bands at 22 k-points): 15 s on 4 vCPUs (AMD EPYC).", "r²SCAN+SOC single point with band energies, 3 runs (12 atoms, 36 k-points): from 41 s (bands at 46 k-points) to 2.9 min (bands at 165 k-points) on 16 vCPUs (Intel Xeon), summing to 5.2 min.", "r²SCAN+SOC single point with band energies (12 atoms, 36 k-points, bands at 175 k-points): 1.9 min on 16 vCPUs (Intel Xeon).", "BoltzTraP2, band interpolation and Boltzmann transport, 3 runs (12 atoms, 9 bands): from 5 s to 7 s (both of those: 450 irreducible k-points) on 4 vCPUs (AMD EPYC), summing to 18 s.", "BoltzTraP2, band interpolation and search for valleys (12 atoms, 9 bands, 281 irreducible k-points): 3 s on 4 vCPUs (AMD EPYC).", "Together these used 2.0 vCPU-hours."]}}